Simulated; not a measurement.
{"formula": "Nb3Se2", "space_group": "I4/mmm", "property": "relaxed structure and formation energy", "method": {"name": "r²SCAN+rVV10", "program": "dft", "known_error": "On layered crystals in our tests, it missed measured formation enthalpies by 0.08 eV per atom and volumes by 1.9% on average. Its competing phases and elements may have used any of our builds. Put on one zero, their energies agreed within 0.13 meV per atom in nine of ten, but about one magnetic run in fifty ended in another state."}, "notes": ["A learned potential took the relaxation's first steps, and DFT finished it. No distortion of lower symmetry was looked for, except any that an order of spins or orbitals brings, so the crystal may be unstable against one.", "The hull is built from a list of measured and predicted phases of these elements, in the same method. Most of those were relaxed by a learned potential and then loosely by DFT, which in a few left the potential's cell as it was.", "In our tests the cohesive energies of 22 transition metals missed by 0.4 eV per atom on average, and a compound carries its elements' errors in proportion.", "The states at the Fermi level are averaged over about 0.1 eV.", "A label such as Nb1 counts that element's sites, in the structure's order.", "The formation energy is relative to bcc Nb and trigonal Se.", "Our list of phases has no other structure of this formula, so none was compared."], "values": {"formation_energy_eV_per_atom": -0.724, "energy_above_hull_meV_per_atom": 22, "cohesive_energy_eV_per_atom": 5.87, "band_gap_eV": 0.0, "states_at_fermi_level_per_eV_per_atom": 0.37, "unenhanced_sommerfeld_coefficient_mJ_per_K2_per_mol_of_atoms": 0.88, "density_g_per_cm3": 7.42, "volume_Å3_per_atom": 19.56, "magnetic_order": "none", "dimensions_of_bonding": 2, "is_polar": false, "nearest_neighbours_Å": {"Nb–Se": 2.69}, "neighbours": {"Nb1": "2 Se at 2.78 Å and 12 Nb (8 at 2.88 and 4 at 3.40 Å)", "Nb2": "4 Se at 2.69 Å and 9 Nb (4 at 2.88, 1 at 3.15 and 4 at 3.40 Å)", "Se": "5 Nb (4 at 2.69 and 1 at 2.78 Å)"}, "lowest_mixture_of_other_formulas": [{"formula": "Nb2Se", "space_group": "C2/m", "share_of_atoms": 0.72, "formation_energy_eV_per_atom": -0.636, "structure_is_from": "the Materials Project"}, {"formula": "Nb3Se4", "space_group": "P6_3/m", "share_of_atoms": 0.28, "formation_energy_eV_per_atom": -1.03, "structure_is_from": "the Materials Project"}], "energy_above_that_mixture_meV_per_atom": 22}, "structure": {"cell": {"a": 3.401, "c": 16.912}, "sites": [["Nb", "2a", 0, 0, 0], ["Nb", "4e", 0, 0, 0.4067], ["Se", "4e", 0, 0, 0.1642]], "relaxed_in": "r²SCAN+rVV10", "before_relaxation": {"source": "a calculated one from the Open Quantum Materials Database", "space_group": "I4/mmm", "cell": {"a": 3.417, "c": 18.109}, "sites": [["Nb", "2a", 0, 0, 0], ["Nb", "4e", 0, 0, 0.4133], ["Se", "4e", 0, 0, 0.1548]]}}, "notes_on_the_results": {"notes": ["Through its 2 Se, Nb1 shares corners with 8 Nb (Nb–Se–Nb 63°). Through its 4 Se, Nb2 shares edges with 4 Nb, and corners with 8 Nb (Nb–Se–Nb 63 to 127°).", "The strongest bonds, judged by their lengths, form layers, and the shortest contact between those is Se–Se at 3.77 Å.", "The relaxed crystal is itself among the listed phases, one from OQMD.", "No lower state came from starting with parallel spins."]}, "run_times": {"relaxation_and_ground_state": ["The learned potential PET-MAD, first guess at the structure, which DFT may not use (5 atoms): 16 s on 4 vCPUs (AMD EPYC).", "r²SCAN+rVV10 single point, 4 runs (5 atoms): from 4 s (512 k-points, light settings) to 8 s (512 k-points, spin-polarised, light settings) on 4 vCPUs (AMD EPYC), summing to 25 s.", "r²SCAN+rVV10 relaxation (5 atoms, 512 k-points, 8 steps): 16 s on 4 vCPUs (AMD EPYC).", "r²SCAN+rVV10 relaxation (5 atoms, 800 k-points, 6 steps): 7 s on 16 vCPUs (AMD EPYC).", "r²SCAN+rVV10 single point with band energies (5 atoms, 512 k-points, bands at 198 k-points): 10 s on 4 vCPUs (AMD EPYC).", "Together these used 6.3 vCPU-minutes."]}}